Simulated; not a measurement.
{"formula": "SrIrPdIn2", "space_group": "P4/nmm", "property": "optical response and colour of a metal", "method": {"name": "r²SCAN", "program": "dft", "known_error": "In our tests on 21 metals, its reflectance near 633 nm missed the measured one by 4 percentage points in the median, but by 19 to 28 in copper, TiN and AuAl₂, and in an earlier test by 38 in VN."}, "notes": ["The spectrum is that of independent particles, without local fields or spin–orbit coupling. The free electrons' damping isn't calculated, but taken as 0.1 eV. The transitions between bands are smeared by 0.1 eV, and their lifetimes, which would smooth peaks and dips, are left out.", "A reflectance is a flat surface's at normal incidence, and the colour is that of its mirror reflection in daylight. They and ε are means over polarisations. The film is free-standing and has that mean ε, and the sunlight is AM1.5G. The sphere is far smaller than the wavelength, and a value for a range is a mean over photon energy.", "The lowest plasmon is taken as the first energy at which ε₁ rises through zero with an ε₂ under 2, or under 5 if that zero is sharp. The strongest peak of energy loss can lie far higher. Over 8 eV ε₁ often grazes zero, so the plasmon can be many eV wide, and another zero could have counted. Its energy hasn't been tested against measurement."], "values": {"unscreened_plasma_energy_of_free_electrons_eV": 4.38, "least_unscreened_plasma_energy_over_polarisations_eV": 3.64, "polarisation_of_plasmon_and_onset": "across c", "lowest_plasmon_eV": 11.17, "interband_onset_eV": null, "reflectance_percent": {"450 nm": 54, "550 nm": 58, "633 nm": 62, "650 nm": 62}, "permittivity_at_633_nm": {"ε1": -8.2, "ε2": 15}, "interband_ε2": {"0.5 eV": 83, "0.75 eV": 49, "1 eV": 33, "1.25 eV": 22, "1.5 eV": 17, "2 eV": 14, "3 eV": 7.1, "5 eV": 3.7}, "plasmonic_quality_−ε1/ε2_at_633_nm": 0.55, "colour_CIELAB": {"L*": 81, "a*": 1, "b*": 4, "C*": 5}, "sunlight_absorbed_by_an_opaque_piece_percent": 35, "daylight_through_a_10_nm_film_percent": 33, "width_of_hyperbolic_range_eV": 0.0, "absorption_of_a_small_sphere_in_water_um2_per_um3": {"400 to 700 nm": 25, "700 to 1350 nm": 5.9}, "mean_interband_ε2_from_800_to_2500_nm": 36}, "structure": {"origin_choice": 2, "cell": {"a": 4.579, "c": 10.936}, "sites": [["Sr", "2c", 0.25, 0.25, 0.249], ["Ir", "2c", 0.25, 0.25, 0.6336], ["Pd", "2a", 0.75, 0.25, 0], ["In", "2b", 0.75, 0.25, 0.5], ["In", "2c", 0.25, 0.25, 0.8739]], "relaxed_in": "r²SCAN", "starting_structure": "a calculated one from the Open Quantum Materials Database"}, "ground_state": {"method": "r²SCAN", "program": "dft", "energy_above_hull_meV_per_atom": 39, "magnetic_order": "none"}, "notes_on_the_results": {"notes": ["The free electrons' plasma energy is 4.38 eV (4.7 across c and 3.6 along c). The plasmon is given for light polarised across c, where the crystal conducts best. That polarisation's ε₁ first rises through zero at 5.07 eV, but with an ε₂ of 3.2 that is too damped to count as a plasmon. With such a loss a zero counts only if its width is under a fifth of its energy, and this one's width is 2.18 eV. The lowest zero that is sharp, or has little loss, is the plasmon at 11.17 eV.", "Up to 8 eV, the mean ε₂ of the transitions between bands has a local peak of 4.4 at 6.8 eV. For light polarised across c, the ε₂ of the transitions between bands is already over 1 at 0.3 eV, the lowest energy that is looked at, so no onset is given. A clear window, in which it stays under 1 just above the plasmon, is looked for only where the plasmon lies under 5 eV.", "At 633 nm, depending on the polarisation, it reflects 61% across c and 64% along c, a contrast of 3 points.", "The absorption of a small sphere of it in water has no strong, clear peak between 0.5 and 5 eV, but rises to 91 μm² per μm³ by 5 eV. The sphere's plasmon needs ε₁ near −3.5 and a small ε₂.", "From 5.07 eV to 5.67 eV, ε₁ is negative for one polarisation and positive for another, and that is the widest of several such stretches. But to count as hyperbolic it has to be larger in size than ε₂ in both, and no such range is 0.05 eV wide. Within that stretch it comes nearest at 5.47 eV, where ε is 0.89 + 3.4i across c and −0.73 + 2.7i along c."]}, "run_times": {"this_property": ["r²SCAN single point with independent-particle optics (10 atoms, 256 k-points, 128-point k-mesh for the optics, 171 bands, k·p interpolation between the k-points): 1.7 min on 4 vCPUs (AMD EPYC)."]}}